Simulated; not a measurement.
{"formula": "Sr2FeHfO6", "space_group": "Fm-3m", "property": "magnetic ground state among collinear orders", "method": {"name": "r²SCAN+U (U = 2.5 eV on Fe)", "program": "dft", "known_error": "On oxides and halides with a U in our tests, it told rightly whether a magnet has a net moment or is an antiferromagnet in 158 of 184, missed measured ordered moments by 0.3 μB on average, and gave an order to 10 of 11 that really have none. Its competing phases and elements may have used any of our builds. Put on one zero, their energies agreed within 0.13 meV per atom in nine of ten, but about one magnetic run in fifty ended in another state."}, "notes": ["The moments are spins alone, and a site's is that within a sphere whose radius is about 0.4 of its atom's shortest bond.", "The values with spin–orbit coupling rest on a further run, with no atom moved and the spins started along c. All the others leave it out."], "caution": "Some of these results are doubtful; see the notes after them.", "structure": {"cell": {"a": 7.963}, "sites": [["Sr", "8c", 0.25, 0.25, 0.25], ["Fe", "4a", 0, 0, 0], ["Hf", "4b", 0.5, 0.5, 0.5], ["O", "24e", 0.2433, 0, 0]], "relaxed_in": "r²SCAN+U (U = 2.5 eV on Fe)", "starting_structure": "a calculated one from the Materials Project"}, "values": {"magnetic_order": "antiferromagnetic", "kind_of_order_is_decided_in_this_method": true, "net_moment_μB_per_formula_unit": 0.0, "site_moments_μB": {"Fe": [3.57, -3.57]}, "with_spin_orbit": {"sizes_of_spin_moments_μB": {"Fe": 3.57}}, "without_it_on_the_same_k_points": {"sizes_of_spin_moments_μB": {"Fe": 3.57}}, "list_of_orders": [{"order": "the ground state's order (spins opposed in 2/3 of the Fe–Fe pairs at 5.63 Å)", "energy_meV_per_magnetic_atom": -10.1}, {"order": "parallel spins", "energy_meV_per_magnetic_atom": 0}, {"order": "spins opposed in half of the Fe–Fe pairs at 5.63 Å", "energy_meV_per_magnetic_atom": 278}, {"order": "no moments", "energy_meV_per_magnetic_atom": 2308}]}, "ground_state": {"method": "r²SCAN+U", "program": "dft", "energy_above_hull_meV_per_atom": 54}, "notes_on_the_results": {"notes": ["By their coarse meshes of k-points, the list's energies can be several meV off.", "Another structure of this formula, one from the Materials Project in space group C2/m, lies 8 meV per atom below the crystal.", "Spins are opposed in 2/3 of the Fe–Fe pairs at 5.63 Å and in none at 7.96 Å. The spins form alternating (100) layers, 4.0 Å apart.", "This is the lowest state found from four collinear starts. The list's distances and energies, per Fe, are from rougher runs with fewer k-points, on the structure relaxed from parallel spins. With the full k-points, and relaxed only where that promised a gain, this state lies 9.7 meV per Fe below parallel spins. Relaxing this order promised next to no gain, so its structure is the one to which the parallel start relaxed.", "The Fe ions lie on a symmetry axis and, by a rough count from the net moment, may have their d level partly filled, and no run started from a Jahn–Teller distortion that alternates from ion to ion. So r²SCAN+U could have missed a gap that needs such a distortion, or an order of the orbitals or charges.", "The electrons with a U may settle in several states, and this is the lowest that a search found in this cell.", "The crystal comes out as a metal with its U, which suits insulators: a U favours moments, and an order of charges or orbitals that would open a gap can be missed."]}}